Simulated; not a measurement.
{"molecule": "ZnEtF", "what": "The cross section and rate for the ionisation of ethylfluorozinc by electrons, with its polarisability, in the gas", "formula": "C2H5FZn", "ligands": {"Et": "ethyl"}, "about": "Each species is calculated as one molecule in vacuum, in its lowest form found. Molecules are chosen to fill series, and some have never been made.", "series": ["The ions of MEtF, in the gas", "The ions of ZnFX, in the gas", "The ions of ZnEtX, in the gas", "The ions of ZnEt₂₋ₙFₙ, in the gas"], "method": {"structure": "The lowest form found of the neutral, a singlet, from starts that the learned potential OrbMol-v2 proposed. It was relaxed in ωB97X-D3(BJ), in PySCF.", "cross_section": "The binary-encounter-Bethe (BEB) model of Kim and Rudd (Phys. Rev. A 50, 3954), a formula with no fitted constant, on the binding and kinetic energies of Hartree–Fock orbitals from PySCF 2.15.1. Those are in def2-TZVP. The level with the largest share (99%) of the orbital that ωB97X-D3(BJ)'s ion lacks is moved to ωB97M-V's vertical ionisation energy, as is any that lies above that, and the others keep Hartree–Fock's energies, which are often too deep. The rates depend strongly on those levels, so they're rougher than the peak. It's the total over all the ions that a collision gives, but leaves out excitation followed by autoionisation. Orbitals of like energies are listed together. Atoms beyond Ne have that basis uncontracted, and SBKJC core potentials, after Huo and Kim (Chem. Phys. Lett. 319, 576). Ionisation from those cores is left out.", "on_G₀W₀'s_levels": "The same sum, on ωB97X-D3(BJ)'s orbitals in that basis, with their binding energies from PySCF's G₀W₀ (density-fitted, by analytic continuation), and with no level moved. Each estimates a band of the photoelectron spectrum, without spin–orbit coupling, though beyond about 20 eV a real band often breaks up into satellites. Levels that DFT puts deeper than 40 eV only keep DFT's energies, and are marked so. A level's make-up is Löwdin's, in the free atoms' orbitals.", "dipole_and_polarisability": "ωB97M-V without its VV10 term, in PySCF, with all electrons in x2c-TZVPPall and diffuse functions. The polarisability is the electronic part alone, from the dipole in small static fields."}, "checks_against_measurements": ["On 13 measured peak cross sections of main-group molecules (etchants, CO2 and halides of Si, Ga, Ge and Sn), BEB on Hartree–Fock's levels is off by a mean of 1.54 Å² (20.6%), and it misses the limits that were set beforehand (20% in values, 50% in their differences, and 85% of those with the right sign). Its mean signed error is -9.8%, and its largest is 3.71 Å². Its differences between related molecules are 38% off, and 10 of the 11 that are clearly not zero have the right sign. On those 13, BEB on G₀W₀'s levels is off by 22.7%, and misses the limits too. On 7 more (alcohols, oxides of nitrogen and C2H2), which are too few to judge, the two are off by 12.5% and 20.6%, or 16.1% and 19.5% with a rough value for SiMe4.", "The rates, and the cross sections away from the peak, aren't checked.", "On 240 measured photoelectron bands up to 20 eV, of 50 small closed-shell molecules with no metal (matched in order), G₀W₀ is off by a mean of 0.24 eV (1.6%) and at most 1.0 eV, which passes the limit of 3% that was set beforehand. On 58 measured first bands of closed shells, many with heavy atoms, G₀W₀ is off by a mean of 0.15 eV (1.3%) and at most 0.5 eV, which passes the limit of 3% that was set beforehand. Radicals' aren't checked.", "On 16 measured polarisabilities (of hydrides, halides, three metallocenes and OsO4), ωB97M-V is off by a mean of 0.31 Å³ (3.6%), which passes the limit of 6% that was set beforehand, as do its trends. It had no case like this one, so this counts as unchecked."], "vertical_ionisation_energy_eV": {"ωB97M-V": 10.52, "PBE0-D3(BJ)": 10.39, "r²SCAN-D4": 10.29, "B2GP-PLYP-D3(BJ)": 10.54, "CCSD(T)": 10.58}, "Hartree–Fock_orbitals_[binding_eV,kinetic_eV,electrons]": [[10.8, 32.0, 2, "moved to the ionisation energy"], [13.5, 30.2, 2], [14.0, 36.1, 2], [15.0, 87.2, 4], [15.4, 93.1, 2], [15.8, 31.5, 2], [16.4, 26.6, 2], [21.4, 216.6, 2], [22.0, 297.2, 8], [23.1, 88.9, 2], [27.7, 36.2, 2], [39.9, 105.3, 2], [106.5, 151.1, 6], [158.8, 79.2, 2], [305.4, 435.9, 4], [712.8, 1013.4, 2]], "BEB_cross_section_Å²": {"12 eV": 0.175, "15 eV": 0.678, "20 eV": 2.42, "30 eV": 5.22, "50 eV": 7.87, "70 eV": 8.69, "100 eV": 8.82, "200 eV": 7.61, "500 eV": 4.92, "1000 eV": 3.14}, "its_peak": {"eV": 89, "Å²": 8.86}, "BEB_rate_coefficient_for_Maxwellian_electrons_m³_per_s": {"kT = 2 eV": {"value": 1.1e-16, "with_the_methods'_highest_and_lowest_ionisation_energies": [1.1e-16, 1.3e-16]}, "kT = 3 eV": {"value": 1.1e-15, "with_the_methods'_highest_and_lowest_ionisation_energies": [1.1e-15, 1.2e-15]}, "kT = 5 eV": {"value": 8.5e-15, "with_the_methods'_highest_and_lowest_ionisation_energies": [8.5e-15, 8.8e-15]}, "kT = 10 eV": {"value": 5.1e-14, "with_the_methods'_highest_and_lowest_ionisation_energies": [5.1e-14, 5.2e-14]}}, "on_G₀W₀'s_levels": {"G₀W₀_levels_[binding_eV,kinetic_eV,electrons,make-up]": [[10.6, 35.2, 2, "62% C 2p"], [12.9, 76.2, 2, "53% F 2p, 20% C 2p"], [13.0, 96.9, 2, "88% F 2p"], [13.2, 52.1, 2, "41% F 2p, 31% C 2p"], [13.4, 46.1, 2, "62% C 2p"], [13.7, 99.2, 2, "61% F 2p"], [14.9, 36.6, 2, "63% C 2p, 27% H 1s"], [15.5, 38.3, 2, "61% C 2p, 30% H 1s"], [17.7, 245.2, 2, "78% Zn 3d"], [17.7, 290.9, 8, "96% Zn 3d"], [20.6, 43.4, 2, "38% C 2s, 35% H 1s"], [24.3, 36.2, 2, "61% C 2s, 30% H 1s"], [34.3, 106.4, 2, "95% F 2s"], [90.8, 150.5, 6, "100% Zn 3p", "DFT's"], [138.1, 78.8, 2, "99% Zn 3s", "DFT's"], [279.6, 435.5, 4, "99% C 1s", "DFT's"], [671.6, 1012.9, 2, "100% F 1s", "DFT's"]], "BEB_cross_section_Å²": {"12 eV": 0.153, "15 eV": 0.856, "20 eV": 2.8, "30 eV": 5.89, "50 eV": 8.76, "70 eV": 9.68, "100 eV": 9.86, "200 eV": 8.58, "500 eV": 5.59, "1000 eV": 3.58}, "its_peak": {"eV": 92, "Å²": 9.88}, "BEB_rate_coefficient_for_Maxwellian_electrons_m³_per_s": {"kT = 2 eV": 1.3e-16, "kT = 3 eV": 1.3e-15, "kT = 5 eV": 9.8e-15, "kT = 10 eV": 5.8e-14}, "agreement": "Its first level, at 10.61 eV, is 1% above ωB97M-V's vertical ionisation energy. Its peak is 12% above that on Hartree–Fock's levels, and its rate at kT = 3 eV is 15% above theirs."}, "in_ωB97M-V": {"dipole_moment_D": 3.01, "mean_polarisability_Å³": 7.31}, "atoms_in_ωB97X-D3(BJ)_Å": "Zn 0.000 0.000 0.000; C 2.145 -1.417 1.382; C 1.862 -0.255 0.419; H 1.641 -1.280 2.343; H 3.217 -1.507 1.588; H 1.811 -2.374 0.974; H 2.401 -0.405 -0.522; H 2.240 0.683 0.837; F -1.703 0.237 -0.379", "run_times": ["ωB97X-D3(BJ) relaxations of a neutral species, with its vibrations, and its single points in four functionals and with spin–orbit coupling, and its ions at that structure, its Hartree–Fock orbitals and its dipole in small fields, in PySCF (9 atoms): 492 s on 4 vCPUs (Intel Xeon).", "ωB97X-D3(BJ) single points of a neutral and its cation, with the neutral's Hartree–Fock orbitals and G0W0 levels, in PySCF (9 atoms): 30 s on 4 vCPUs (AMD EPYC)."]}